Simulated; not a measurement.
{"formula": "YCrWO6", "space_group": "P-31c", "property": "orbital make-up of the electronic states", "method": {"name": "r²SCAN+U (U = 1 eV on Cr and 3 eV on W), with Löwdin's projections of the states", "program": "our DFT code", "known_error": "In our tests on eleven compounds of Cr to Ni, VASP's U, which acts on other orbitals than our DFT code's, gave the d states 1 to 9 points more of the valence edge, in one made the lowest empty state another band's, and moved the d states' centre up by up to 0.4 eV and the anion's p down by up to 0.6 in the five where those were compared, while another choice of orbitals often changes a share by 10 to 60% of itself."}, "notes": ["Our DFT code projects the states on free atoms' orbitals, made orthogonal by Löwdin's method, and our own script averages over energy, so counts and shares are approximate.", "A shell's centre is the mean energy of the middle 80% of its filled states, over all its element's atoms, and its marks are the means around their 10% and 90% points. Its count includes its share of the bonds, so a formally empty shell has one too.", "What a shell has below the lowest energy that is counted, as in the 2s bands of N, O and F, is left out, so its count can be short.", "Energies are from the valence-band top, and states are counted down to −12 eV. A shell may have gaps between its marks, so its centre is a mean and needn't be a level. Weight in a distant band can pull a mark far out, and the centre too.", "The U lowers the filled states of the shell that it acts on and raises the empty ones, so these figures depend on its size.", "The shares of the highest filled and the lowest empty state are means over any states that are degenerate with them. Those within 0.3 eV can differ, since a flatter band nearby can outweigh that state.", "The rest of the states lies in shells that aren't named, such as most elements' outer s, or in no orbital, as between the atoms. Most metals' empty p shells aren't projected on, so their neighbours' counts and shares take in part of that weight.", "The d shell of Y is wide enough to take in part of the neighbours' states, so its weight in the filled states can be too high.", "These states are calculated without spin–orbit coupling, which would split W 5d.", "The remaining notes are on the crystal's structure and ground state.", "In our tests on oxides, the gap in r²SCAN with a U missed measured ones by 0.5 eV on average, and was about as often too wide as too narrow.", "With spin–orbit coupling a gap in r²SCAN+U is usually too narrow, so it needn't be nearer the real one than the gap without.", "r²SCAN+U can choose the wrong magnetic order, or give one to a crystal that really has none."], "caution": "The crystal's structure or ground state is in some doubt; see the notes after the results.", "structure": {"cell": {"a": 5.1, "c": 9.722}, "sites": [["Y", "2b", 0, 0, 0], ["Cr", "2c", "1/3", "2/3", 0.25], ["W", "2d", "2/3", "1/3", 0.25], ["O", "12i", 0.0096, 0.3655, 0.6404]], "relaxed_in": "r²SCAN+U (U = 1 eV on Cr and 3 eV on W)", "starting_structure": "a calculated one from the Open Quantum Materials Database"}, "values": {"filled_shells": {"Y 4d": {"electrons_per_atom": 1.0, "centre_eV": -3.97, "lower_mark_eV": -5.8, "upper_mark_eV": -1.7}, "Cr 3d": {"electrons_per_atom": 4.1, "centre_eV": -2.09, "lower_mark_eV": -5.3, "upper_mark_eV": -0.1}, "W 5d": {"electrons_per_atom": 2.9, "centre_eV": -5.33, "lower_mark_eV": -6.0, "upper_mark_eV": -3.1}, "O 2p": {"electrons_per_atom": 4.9, "centre_eV": -3.36, "lower_mark_eV": -5.7, "upper_mark_eV": -1.6}}, "shares_within_0.3_eV_of_the_valence_band_top_percent": {"Cr 3d": 58, "O 2p": 37, "W 5d": 1, "Y 4d": 1, "the rest": 3}, "shares_within_0.3_eV_of_the_conduction_band_bottom_percent": {"W 5d": 60, "O 2p": 20, "Y 4d": 8, "Cr 3d": 7, "the rest": 4}, "shares_of_the_highest_filled_state_percent": {"Cr 3d": 52, "O 2p": 44, "Y 4d": 1, "W 5d": 1, "the rest": 2}, "shares_of_the_lowest_empty_state_percent": {"W 5d": 67, "O 2p": 15, "Y 4d": 13, "the rest": 4}, "other_spins_edge_below_the_valence_band_top_eV": 1.29, "other_spins_edge_above_the_conduction_band_bottom_eV": 0.08, "top_and_bottom_have_opposite_spins": false}, "ground_state": {"method": "r²SCAN+U", "program": "our DFT code", "energy_above_hull_meV_per_atom": 36, "magnetic_order": "ferromagnetic", "kind_of_order_is_decided_in_this_method": false}, "notes_on_the_results": {"notes": ["The remaining notes are on the crystal's structure and ground state.", "The crystal lies 36 meV per atom above another structure of this formula, one from OQMD in space group Pna2_1.", "The magnetic order is undecided, since the lowest states are too close to rank with confidence.", "The gap depends on the order: in r²SCAN+U and on the same k-points, another state, with opposed spins and no net moment, has a gap that is 0.13 eV wider."]}, "run_times": {"this_property": ["Our DFT code, r²SCAN+U single point with density of states (18 atoms, 108 k-points, 1,014-point k-mesh for the density of states, spin-polarised): 36 s on 16 vCPUs (AMD EPYC)."]}}